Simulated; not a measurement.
{"formula": "Ca2CuF6", "space_group": "P4_2/mnm", "property": "magnetic ground state among collinear orders", "method": {"name": "r²SCAN", "program": "dft", "known_error": "On insulators without a U in our tests, it told rightly whether a magnet has a net moment or is an antiferromagnet in 124 of 135, missed measured ordered moments by 0.4 μB on average, and gave an order to 9 of 22 that really have none. Its competing phases and elements may have used any of our builds. Put on one zero, their energies agreed within 0.13 meV per atom in nine of ten, but about one magnetic run in fifty ended in another state."}, "notes": ["The moments are spins alone, and a site's is that within a sphere whose radius is about 0.4 of its atom's shortest bond.", "A label such as F1 counts that element's sites, in the structure's order."], "caution": "Some of these results are doubtful; see the notes after them.", "values": {"magnetic_order": "ferromagnetic", "kind_of_order_is_decided_in_this_method": false, "net_moment_μB_per_formula_unit": 1.0, "magnetisation_T": 0.092, "site_moments_μB": {"Cu": 0.8, "F1": 0.06}, "list_of_orders": [{"order": "spins opposed in half of the Cu–Cu pairs at 4.95 Å and half at 6.25 Å", "energy_meV_per_magnetic_atom": -0.3}, {"order": "parallel spins", "energy_meV_per_magnetic_atom": 0}, {"order": "spins opposed in none of the Cu–Cu pairs at 4.95 Å and half at 6.25 Å", "energy_meV_per_magnetic_atom": 0.0}, {"order": "spins opposed in all of the Cu–Cu pairs at 4.95 Å and half at 6.25 Å", "energy_meV_per_magnetic_atom": 0.1}]}, "structure": {"cell": {"a": 4.955, "c": 10.362}, "sites": [["Ca", "4e", 0, 0, 0.3339], ["Cu", "2a", 0, 0, 0], ["F", "4f", 0.2753, 0.2753, 0], ["F", "8j", 0.313, 0.313, 0.3421]], "relaxed_in": "r²SCAN", "starting_structure": "a calculated one from the Alexandria database"}, "ground_state": {"method": "r²SCAN", "program": "dft", "energy_above_hull_meV_per_atom": 104}, "notes_on_the_results": {"notes": ["By their coarse meshes of k-points, the list's energies can be several meV off.", "The lowest orders that were compared lie within 1 meV per magnetic atom of each other, so in this method the crystal would order only below about 10 K, if at all, unless other pairs of spins couple more strongly.", "Another structure of this formula, one built by analogy with a form of Sr₂CuF₆, in space group Cmce, lies 100 meV per atom below the crystal.", "The magnetic order is undecided, since the lowest states are too close to rank with confidence. One of them has opposed spins and no net moment, and the values are for another.", "No state is clearly lower than this one, of those found from six collinear starts. The list's distances and energies, per Cu, are from rougher runs with fewer k-points, on the structure relaxed from parallel spins. With the full k-points, and relaxed only where that promised a gain, the best other state lies 0.3 meV per Cu lower. That is so slight that parallel spins are shown by convention. The gap depends on the order: in r²SCAN and on the same k-points, another state, with opposed spins and no net moment, has a gap that is 0.09 eV wider. The list leaves out further states, from +0.1 up.", "Without a U, the gap in r²SCAN of a compound with moments on an open d shell can be several times too narrow."]}}